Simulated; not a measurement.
{"formula": "Ba2Mn(OH)6", "space_group": "P2_1/c", "property": "band gap", "method": {"name": "HSE06, without phonons or spin–orbit coupling", "program": "dft", "known_error": "In our tests on eight chalcogenides of divalent manganese, HSE06 missed the measured gap by 0.3 eV on average, and was about 1 eV too narrow in the one oxide."}, "notes": ["Excitations within a partly filled d shell can absorb light far below this gap.", "Coordinates of k are in the reciprocal axes of the conventional cell.", "The remaining notes are on the crystal's structure and ground state.", "r²SCAN+U can choose the wrong magnetic order, or give one to a crystal that really has none."], "values": {"band_gap_eV": 3.94, "gap_type": "indirect, but nearly direct", "valence_top_at": "zone-boundary point k = (0, 0, 0.5)", "conduction_bottom_at": "Γ", "least_direct_gap_eV": 3.96, "least_direct_gap_at": "Γ", "sizes_of_the_largest_moments_within_atomic_spheres_μB": {"Mn": 4.23}}, "structure": {"cell": {"a": 6.031, "b": 6.395, "c": 10.409, "beta": 124.83}, "sites": [["Ba", "4e", 0.27, 0.0619, 0.7467], ["Mn", "2a", 0, 0, 0], ["O", "4e", 0.1671, 0.0198, 0.2493], ["O", "4e", 0.2226, 0.7205, 0.0379], ["O", "4e", 0.3598, 0.2138, 0.0458], ["H", "4e", 0.3175, 0.5733, 0.8154], ["H", "4e", 0.3157, 0.7109, -0.0127], ["H", "4e", 0.284, 0.174, 0.4697]], "relaxed_in": "r²SCAN+U (U = 1.7 eV on Mn)", "starting_structure": "a measured one from the Crystallography Open Database"}, "ground_state": {"method": "r²SCAN+U", "program": "dft", "energy_above_hull_meV_per_atom": 0, "band_gap_eV": 3.0, "magnetic_order": "antiferromagnetic"}, "run_times": {"this_property": ["HSE06 single point with band energies (30 atoms, 18 k-points, bands at 6 k-points, spin-polarised): 57 s on 16 vCPUs (Intel Xeon)."]}}